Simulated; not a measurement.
{"formula": "Ag2MnF6", "space_group": "P4_2/mnm", "property": "relaxed structure and formation energy", "method": {"name": "r²SCAN+U (U = 1.7 eV on Mn)", "program": "dft", "known_error": "On oxides and halides with a U in our tests, it missed measured formation enthalpies by 0.03 eV per atom and volumes by 1% on average. Its competing phases and elements may have used any of our builds. Put on one zero, their energies agreed within 0.13 meV per atom in nine of ten, but about one magnetic run in fifty ended in another state."}, "notes": ["A learned potential took the relaxation's first steps, and DFT finished it. No distortion of lower symmetry was looked for, except any that an order of spins or orbitals brings, so the crystal may be unstable against one.", "The hull is built from a list of measured and predicted phases of these elements, in the same method. Most of those were relaxed by a learned potential and then loosely by DFT, which in a few left the potential's cell as it was.", "The energies of the metals with a U, and of O₂, F₂ and Cl₂, each have a shift that is fitted to measured formation enthalpies.", "In our tests on fluorides of Cr and Co, the method favoured the metal's higher valence by about 0.2 eV per metal atom, which bears on the energy above the hull.", "A label such as F1 counts that element's sites, in the structure's order.", "The formation energy is relative to fcc Ag, Mn's fitted energy and F₂'s fitted energy.", "Our list of phases has no other structure of this formula, so none was compared.", "In our tests on five chlorides and bromides, the gap in r²SCAN with a U was up to 1.5 eV too narrow. We have tested no fluoride, whose gap may be several eV too narrow.", "r²SCAN+U can choose the wrong magnetic order, or give one to a crystal that really has none."], "values": {"formation_energy_eV_per_atom": -2.002, "energy_above_hull_meV_per_atom": 0, "band_gap_eV": 1.32, "gap_is_direct": false, "least_direct_gap_eV": 1.34, "density_g_per_cm3": 4.86, "volume_Å3_per_atom": 14.6, "magnetic_order": "ferromagnetic", "kind_of_order_is_decided_in_this_method": true, "net_moment_μB_per_formula_unit": 3.0, "dimensions_of_bonding": 3, "is_polar": false, "nearest_neighbours_Å": {"Mn–F": 1.82, "Ag–F": 2.35}, "neighbours": {"Ag": "6 F (2 at 2.35, 2 at 2.40 and 2 at 2.47 Å) [AgF₆ octahedron, angles 62 to 101°]", "Mn": "6 F (2 at 1.82 and 4 at 1.83 Å) [MnF₆ octahedron]", "F1": "1 Mn at 1.82 Å and 2 Ag at 2.40 Å", "F2": "1 Mn at 1.83 Å and 2 Ag at 2.35 and 2.47 Å"}, "shortest_distances_of_other_pairs_Å": {"Ag–Ag": 3.22, "Ag–Mn": 3.45}, "lowest_mixture_of_other_formulas": [{"formula": "Ag3MnF8", "space_group": "R-3", "share_of_atoms": 0.667, "formation_energy_eV_per_atom": -1.847, "structure_is_by_analogy": true}, {"formula": "AgMnF4", "space_group": "P2_1/c", "share_of_atoms": 0.333, "formation_energy_eV_per_atom": -2.283, "structure_is_from": "our own calculations"}], "energy_above_that_mixture_meV_per_atom": -10}, "structure": {"cell": {"a": 5.097, "c": 10.117}, "sites": [["Ag", "4e", 0, 0, 0.3409], ["Mn", "2a", 0, 0, 0], ["F", "4f", 0.2529, 0.2529, 0], ["F", "8j", 0.3241, 0.3241, 0.369]], "relaxed_in": "r²SCAN+U (U = 1.7 eV on Mn)", "before_relaxation": {"source": "a calculated one from the Alexandria database", "space_group": "P4_2/mnm", "cell": {"a": 5.163, "c": 10.305}, "sites": [["Ag", "4e", 0, 0, 0.3401], ["Mn", "2a", 0, 0, 0], ["F", "4f", 0.2572, 0.2572, 0], ["F", "8j", 0.3221, 0.3221, 0.3664]]}}, "notes_on_the_results": {"notes": ["Through its 6 F, Ag shares edges with 1 Ag and 1 Mn, and corners with 4 Ag (Ag–F–Ag 114°) and 4 Mn. Through its 6 F, Mn shares edges with 2 Ag, and corners with 8 Ag.", "The relaxed crystal is itself among the listed phases, one from OQMD.", "Occupations of the d shells' natural orbitals, out of 1 for each spin, with U = 1.7 eV on Mn: Mn, majority 0.99 × 3, 0.45 × 2 and minority 0.28, 0.27, 0.12 × 2, 0.11.", "The band gap is indirect, from a point near k = (0.21, 0.21, 0) to A. Both edges of the gap belong to the majority spin. The least direct gap within one spin lies at M. Here k is in the reciprocal axes of the conventional cell."]}, "run_times": {"relaxation_and_ground_state": ["The learned potential PET-OMat, first guess at the structure, which DFT may not use (18 atoms): 9 s on 4 vCPUs (Intel Xeon).", "r²SCAN+U single point, 5 runs (18 atoms): from 9 s (75 k-points, light settings) to 17 s (75 k-points, spin-polarised) on 4 vCPUs (AMD EPYC), summing to 70 s.", "r²SCAN+U single point, 4 runs (spin-polarised, light settings): from 18 s (36 atoms, 32 k-points) to 45 s (72 atoms, 16 k-points) on 16 vCPUs (AMD EPYC), summing to 2.0 min.", "r²SCAN+U relaxation, 5 runs (spin-polarised): from 12 s (18 atoms, 144 k-points, 2 steps) to 37 s (36 atoms, 72 k-points, 2 steps) on 16 vCPUs (AMD EPYC), summing to 99 s.", "r²SCAN+U single point with band energies, 2 runs (18 atoms, 144 k-points, spin-polarised): 17 s (bands at 30 k-points) and 18 s (bands at 45 k-points) on 16 vCPUs (AMD EPYC).", "Together these used 72 vCPU-minutes."]}}